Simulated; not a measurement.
{"formula": "Cs2KRuOF5", "space_group": "I4mm", "property": "Bader charges", "method": {"name": "r²SCAN, with Bader's analysis of the density", "program": "our DFT code", "known_error": "In our tests on over 100 crystals, our DFT code's and VASP's mean charges of an element differed by 0.01 e in the median, and by about 0.3 e at most, in perchlorates, where our DFT code's match a calculation with all the electrons."}, "notes": ["A Bader charge is not an oxidation state: in a salt it's usually smaller, and in an alloy it also counts how the atoms share the space.", "Our own script averages the atoms' charges, and gives any maximum of the density on a bond between two like atoms of a non-metal or metalloid to those atoms.", "The remaining notes are on the crystal's structure and ground state.", "r²SCAN can choose the wrong magnetic order, or give one to a crystal that really has none."], "caution": "The crystal's structure or ground state is in some doubt; see the notes after the results.", "structure": {"cell": {"a": 6.453, "c": 9.023}, "sites": [["Cs", "4b", 0, 0.5, 0], ["K", "2a", 0, 0, 0.2486], ["Ru", "2a", 0, 0, 0.7605], ["O", "2a", 0, 0, 0.9569], ["F", "2a", 0, 0, 0.5328], ["F", "8c", 0.2196, 0.2196, 0.7487]], "relaxed_in": "r²SCAN", "starting_structure": "a calculated one from the Open Quantum Materials Database"}, "values": {"mean_charges_e": {"Cs": 0.92, "K": 0.89, "Ru": 1.97, "O": -0.92, "F": -0.75}, "mean_basin_volumes_Å3": {"Cs": 33.8, "K": 17.9, "Ru": 11.0, "O": 16.1, "F": 15.0}}, "ground_state": {"method": "r²SCAN", "program": "our DFT code", "energy_above_hull_meV_per_atom": 0, "magnetic_order": "antiferromagnetic"}, "notes_on_the_results": {"notes": ["The remaining notes are on the crystal's structure and ground state.", "Without a U, the gap in r²SCAN of a compound with moments on an open d shell can be several times too narrow.", "The ground state leaves out spin–orbit coupling, which is strong on Ru, and can change or remove the moments, and with them the order and any gap."]}, "run_times": {"this_property": ["Our DFT code, r²SCAN single point with Bader charges (20 atoms, 96 k-points, spin-polarised): 52 s on 16 vCPUs (Intel Xeon)."]}}